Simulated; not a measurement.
{"fragment": "Al(CH3CH(CH2)CH3)3", "formula": "AlC12H27", "covered_by": "CH3CH(CH2)CH3*, 3 in the cell, or 1.9 a nm²", "abbreviations": {"CH3CH(CH2)CH3": "isobutyl, C4H9"}, "face": "RuAl(100)", "about": "Part of a network of reactions for the thermal atomic layer deposition of RuAl on itself. The slab was cut from the crystal at rev-vdW-DF2's lattice (a = 2.993 Å), and is 8.8 Å thick, with its lowest 57% of atoms held and Al outermost. In rev-vdW-DF2 it had the lowest surface energy of 8 endings of 5 low-index faces that aren't polar, each in its smallest cell, at chemical potentials midway between those of the film's equilibria with its two neighbouring solids. In rev-vdW-DF2's tests of this slab with Cl, CO and an adatom, a finer k-mesh than the energies' moved an energy of adsorption by up to 0.02 eV (0.9%), a wider cell (where the site was the same) by 0.02 eV (0.9%), and more held layers by 0.02 eV (1.2%), where the percentages are of those energies' mean size.", "method": "Plane-wave PAW DFT in our DFT code. rev-vdW-DF2 made the structures and vibrations, from starts that learned potentials proposed, and r²SCAN+rVV10, optB88-vdW and RPBE are single points on those structures. optB88-vdW is close kin to rev-vdW-DF2, so their agreement shows little. RPBE has no dispersion, so it binds large fragments too weakly, to the slab and to each other. A star marks what is adsorbed. Energies are electronic, with no zero-point energy unless they say so. PET-MAD ran with D3 dispersion. The slab is Al72Ru54, with its lowest 72 atoms held, in a cell of 1.61 nm² by 30 Å, with a dipole correction. Its k-mesh is 2×2 shifted for structures and 3×3 for energies, which are extrapolated from a Gaussian smearing of 0.2 eV. Each energy had a search for lower electronic states. rev-vdW-DF2's also tested for a magnet, and the other methods have spin only where it found one. In a bond or a structure the slab's atoms are marked (s) and the layer's (l), and z is from the slab's highest atom under the layer alone. Atoms count as bonded within 1.22 times the sum of their covalent radii plus 0.1 Å, and hollows of different stacking aren't told apart. Wavenumbers are with the slab held still, so by the reduced mass the stretch of a bond to one of its atoms is too low, by up to about half where that atom is much the lighter. The layer is held still too, so the stretch of a heavy atom's bond to one of its light atoms can be several times too low. The layer's copies are spectators, and whatever the equation names is added to them. Every structure has that same count, which stay whole on the slab but are arranged anew, and its energy is taken against the layer alone, as its own search arranged it, which needn't be the lowest way. What is added can squeeze the spectators into the rest of a small cell, which can cost more than on a wide face at this coverage. Only a metal atom that is added, bare or in a complex, may bond to spectators, and not if one of its ligands is their like. Any other bond to one counts as another species, and so as another step. Whether such a layer would form, or last at a process's temperature, isn't tested here.", "the_layer_alone_in_rev-vdW-DF2": {"copies_by_their_bonds": {"C to 1 Al": 3}}, "known_errors": ["Against 9 binding energies of H, O and small molecules on Ru, Rh and Ir, derived from measurements, the mean absolute error was 0.33 eV (29% of the mean size) in rev-vdW-DF2, 0.49 (43%) in r²SCAN+rVV10, 0.33 (29%) in optB88-vdW and 0.29 (25%) in RPBE. In rev-vdW-DF2, all of them were too strong. RPBE's error is mostly that of NH₃ and two alkanes, which it binds too weakly or not at all. In rev-vdW-DF2, 7 differences between them of over 0.2 eV (0.61 on average) were 25% off, and 100% had the right sign. So rev-vdW-DF2 missed our pass mark (0.2 eV and 25%, with differences under 50% off and 85% right in sign). Trends between faces are barely tested. No measured case had a halogen, a precursor or a large ligand, or was on Mo or a compound.", "In all 26 whole reactions that were checked against tabulated enthalpies (of metal halides, carbonyls and RuO₄), all four methods put the way from the gaseous precursor to the film too far uphill, by a mean 1.6 to 1.9 eV a molecule (47% to 57% of the mean size). Their spread doesn't show this error, and how it's shared among the steps is unknown.", "That check is of clean faces. Among spectators only two values were checked, water's binding among O on Ru and CO's barrier to burning among O on Rh (with 0.44 of a layer, against the measured 0.5), and the mean absolute error was 0.18 eV (20% of the mean size) in rev-vdW-DF2, 0.33 (37%) in r²SCAN+rVV10, 0.18 (21%) in optB88-vdW and 0.27 (30%) in RPBE. These are too few for a pass.", "A lower arrangement may exist. A fragment that is no step's reactant has seldom had such a start.", "It found one for 1 of the 2 that had none.", "In 14 random cases with no spin in the narrower cells, VASP's r²SCAN+rVV10 gave the saddles' heights over their two ends within 0.008 eV of this program's on average (1.0% of their mean size), and 0.04 eV at worst."], "search": "The learned potential PET-MAD relaxed 56 starts, and then 32 changes to the lowest. The starts brought the free molecule down onto the layer or into a hole in it, or took its poses from the clean face, so a lower form may lie behind a barrier. One more had DFT's state on the clean face, held while the spectators settled. Another learned potential relaxed the lowest again. DFT relaxed 6 of the proposed structures.", "reaction": "Al(CH3CH(CH2)CH3)3(g) → Al(CH3CH(CH2)CH3)3*", "its_energy_eV": {"covered": {"rev-vdW-DF2": -1.68, "r²SCAN+rVV10": -1.88, "optB88-vdW": -1.92, "signs": "differ, but only by RPBE's"}, "clean": {"rev-vdW-DF2": -1.69, "r²SCAN+rVV10": -1.83, "optB88-vdW": -1.78, "RPBE": 0.21}}, "rise_from_the_clean_face_eV": {"rev-vdW-DF2": 0.01, "r²SCAN+rVV10": -0.05, "optB88-vdW": -0.15, "signs": "differ, but only by RPBE's"}, "in_rev-vdW-DF2": {"bonded": "Al to 4 Al and 1 Ru; C to 1 Al (×2)", "bonded_on_the_clean_face": "Al to 4 Al and 1 Ru; C to 1 Al (×2); H to 1 Al", "bonds_to_the_slab_Å": {"Al1–Al(s)": [2.61, 2.71, 2.97, 3.04], "Al1–Ru(s)": [2.71], "C2–Al(s)": [2.19], "C15–Al(s)": [2.47]}, "own_bonds_Å": {"Al1–C2": 2.29, "C2–C5": 1.54, "C5–C7": 1.52, "C5–C11": 1.53, "Al1–C15": 2.1, "C15–C18": 1.55, "C18–C20": 1.53, "C18–C24": 1.53, "Al1–C28": 2.02, "C28–C31": 1.55, "C31–C33": 1.53, "C31–C37": 1.53}, "bader_charge_e": -0.47, "bader_charges_e": {"Al1": 2.04, "C2": -0.79, "C5": 0.09, "C7": 0.02, "C11": 0.02, "C15": -0.75, "C18": 0.08, "C20": 0.01, "C24": 0.02, "C28": -0.65, "C31": 0.07, "C33": 0.02, "C37": 0.02}, "work_function_eV": {"the_layer_alone": 3.75, "with_it": 3.56}, "wavenumbers_cm-1": "59 67 72 78 89 92 100 104 114 121 126 135 147 189 203 212 215 223 233 247 253 273 290 292 314 327 349 373 379 398 403 423 434 519 525 546 560 606 624 801 808 811 875 893 903 922 924 931 933 938 945 984 991 1014 1048 1054 1065 1138 1139 1146 1156 1158 1164 1176 1194 1195 1246 1257 1283 1286 1296 1307 1340 1341 1346 1358 1360 1365 1370 1377 1388 1422 1428 1428 1430 1431 1432 1441 1444 1446 1448 1449 1455 2670 2732 2805 2824 2875 2889 2898 2906 2910 2913 2925 2929 2930 2935 2963 2968 2975 2986 2987 2988 2991 2997 3003 3010 3019 3021 3036", "to_the_nearest_spectators_Å": ["H9–H(l) 2.00", "H32–H(l) 2.01", "H36–H(l) 2.17"], "structure_Å": "Al1 0.00 0.00 1.50; C2 0.24 2.20 2.09; H3 -0.63 2.89 2.04; H4 -0.03 1.58 2.96; C5 1.47 3.01 2.57; H6 1.85 3.63 1.71; C7 2.64 2.17 3.05; H8 2.38 1.64 3.99; H9 3.52 2.80 3.26; H10 2.94 1.41 2.31; C11 1.06 4.03 3.64; H12 0.27 4.70 3.25; H13 1.91 4.65 3.95; H14 0.66 3.52 4.53; C15 -1.93 -0.31 2.27; H16 -1.70 -1.19 2.90; H17 -2.75 -0.76 1.67; C18 -2.60 0.79 3.14; H19 -2.47 1.77 2.64; C20 -4.11 0.54 3.27; H21 -4.60 0.51 2.29; H22 -4.60 1.33 3.86; H23 -4.28 -0.42 3.77; C24 -2.00 0.88 4.55; H25 -0.90 0.97 4.55; H26 -2.25 -0.03 5.12; H27 -2.41 1.74 5.09; C28 1.39 -0.88 2.68; H29 1.61 -0.21 3.53; H30 2.36 -0.94 2.13; C31 1.06 -2.28 3.26; H32 0.36 -2.82 2.58; C33 2.32 -3.15 3.39; H34 2.08 -4.16 3.76; H35 2.83 -3.26 2.42; H36 3.02 -2.69 4.10; C37 0.39 -2.13 4.63; H38 0.15 -3.11 5.07; H39 -0.54 -1.55 4.58; H40 1.07 -1.61 5.32; Ru(s) 0.12 -0.20 -1.19; Al(s) 0.13 -2.44 -0.30; Al(s) 0.17 2.05 -0.10; Al(s) 2.35 -0.23 -0.29; Al(s) -2.10 -0.25 -0.19; H(l) 4.33 4.61 3.49; H(l) -1.42 -3.70 2.34; H(l) 5.11 -2.50 3.55"}, "run_times": ["a search for a fragment's layers with the learned potential PET-MAD (269 atoms): 10,760 s on 16 vCPUs (AMD EPYC).", "anneals by molecular dynamics, and relaxations with a learned potential, and not DFT (165 atoms): 103 s on one shared H100.", "relaxations with a learned potential, and not DFT, 2 runs (165 to 205 atoms): 2 s each on one shared H100.", "rev-vdW-DF2 relaxation of a slab in our DFT code, 10 runs (165 to 205 atoms): 280 to 1,271 s each on 16 vCPUs (AMD EPYC, Intel Xeon).", "rev-vdW-DF2 single point on a slab in our DFT code, with a search for lower electronic states, 3 runs (165 atoms): 59 to 445 s each on 16 vCPUs (AMD EPYC, Intel Xeon).", "a search for a fragment's poses with the learned potential PET-MAD (166 atoms): 1,411 s on 16 vCPUs (AMD EPYC).", "a search for a fragment's poses among spectators with the learned potential PET-MAD (205 atoms): 873 s on 16 vCPUs (AMD EPYC).", "a search for spectators' places around a held fragment with the learned potential PET-MAD (205 atoms): 664 s on 16 vCPUs (Intel Xeon).", "r²SCAN+rVV10 single point on a slab in our DFT code, with a search for lower electronic states (165 atoms): 308 s on 16 vCPUs (AMD EPYC).", "optB88-vdW single point on a slab in our DFT code, with a search for lower electronic states (165 atoms): 137 s on 16 vCPUs (AMD EPYC).", "RPBE single point on a slab in our DFT code, with a search for lower electronic states (165 atoms): 91 s on 16 vCPUs (AMD EPYC).", "rev-vdW-DF2 single point on a slab in our DFT code, with a search for lower electronic states (205 atoms): 285 s on 32 vCPUs (Intel Xeon).", "rev-vdW-DF2 force constants of an adsorbate by finite differences in our DFT code, 7 runs (205 atoms): 1,543 to 4,643 s each on 16 vCPUs (Intel Xeon).", "r²SCAN+rVV10 single point on a slab in our DFT code, with a search for lower electronic states (205 atoms): 188 s on 32 vCPUs (AMD EPYC).", "optB88-vdW single point on a slab in our DFT code, with a search for lower electronic states (205 atoms): 119 s on 32 vCPUs (Intel Xeon).", "RPBE single point on a slab in our DFT code, with a search for lower electronic states (205 atoms): 68 s on 32 vCPUs (AMD EPYC)."]}